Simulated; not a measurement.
{"material": "amorphous SiO₂/largely crystalline HfO₂ with an oxide layer of 50% Dy and 50% Mg", "family": "dipole layers between amorphous silica and largely crystalline hafnia", "design": {"dopant": "Mg", "codopant": "Dy", "share": 50}, "added_cations_1e14_per_cm2": {"Dy": 3.63, "Mg": 3.63}, "method": "Learned potentials made this structure. NEP89 quenched the two films, and PET-MAD relaxed them, and then, with every mass set to 25 u, melted the middle of the stack at 5000 K, held it at 3200 K for 4.5 ps, cooled it to 1400 K in 9 ps and then to 100 K, and relaxed it. r²SCAN in our DFT code at 500 eV (PAW, Γ point, dipole correction) then relaxed it for up to 12 steps, towards 0.12 eV/Å. Atoms tagged 0 stayed where the potentials put them, and those tagged 2 moved as one body. The undoped stacks' and crystalline oxides' values were calculated beforehand in our DFT code, with the same PAW files. A threshold shift is the vacuum step of a blank, which is the same stack with a layer of HfO₂, less this stack's. The learned potential is poor for open 4f shells, so it melted Y in place of Dy, and only the DFT relaxation tells the two apart. There Dy is trivalent, with its 4f electrons held in the core, so their levels are left out of the gap.", "check_against_measurements": "This method missed its check: for six elements, differences between mean shifts were 0.32 V off, where 0.25 was allowed and predicting no change gives 0.44. That supports a large change's direction, and not its size. The other quantities are unchecked. Measured with Dy alone, in other stacks: about −0.25 V from a 1 nm cap, of which an unknown share reached the interface (Van Elshocht et al., Journal of Vacuum Science and Technology B 27, 209, 2009).", "limits": "There is no silicon channel, gate metal or fixed charge, and the layer was put at the interface by hand. The potentials have no explicit long-range electrostatics. PET-MAD's energies favour large dipoles more than r²SCAN's do, so it probably exaggerates differences between layers. The slab's free faces can set its gap. The melt's height is fixed by an assumed volume for each oxide, which the added thickness mostly repeats.", "note": "This is one small glass. Its step scatters from glass to glass by 0.6 to 1.2 V, depending on the layer, so only the mean of many is a prediction. A state's shares are as our DFT code divides it among the atoms, and another division would give other shares.", "caution": "Some of these results are doubtful; see the notes after them.", "zero_of_the_shifts": "The blank only adds HfO₂ to HfO₂, which should shift nothing, yet its vacuum step lies 0.26 ± 0.05 V from that of the stack with no layer, for an unknown cause. So the zero of these shifts is unsure by about that much, and those from the blank were mostly more negative than the measured ones.", "threshold_shift_of_all_cells_V": {"mean": -0.388, "standard_error": 0.078, "cells": 128, "mean_from_the_stack_with_no_layer": -0.124}, "r2SCAN": {"vacuum_step_hafnia_less_silica_eV": -0.777, "slab_gap_eV": 4.048, "highest_filled_state_shares": {"O": 0.95, "Si": 0.0, "Hf": 0.04, "Dy": 0.0, "Mg": 0.0}, "lowest_empty_state_shares": {"O": 0.39, "Si": 0.0, "Hf": 0.57, "Dy": 0.03, "Mg": 0.01}, "threshold_shift_V": -0.831, "largest_force_left_eV_per_angstrom": 0.116, "dopants": {"Dy": {"effective_coordination_number": 4.95, "oxygen_bond_angstrom": 2.249, "share_of_its_oxygens_on_Si": 0.37, "share_of_its_oxygens_on_Hf": 0.68}, "Mg": {"effective_coordination_number": 4.65, "oxygen_bond_angstrom": 2.072, "share_of_its_oxygens_on_Si": 0.33, "share_of_its_oxygens_on_Hf": 0.78}}, "Si_O_Si_bridges": 41, "oxygens_on_one_Si": 14, "O_O_bonds": 0}, "structure_from_the_learned_potentials": {"cell_angstrom": [10.5, 10.5, 28.0], "elements": "O O O Si O Si O Si O O O Si Si O Si O Si O O Si O O O Si Si O O O Si Si O Si O Si O Si O Si O Si O O Si O Si O O O O Si O O O O O O O O O O Si O Si O Si O O O O O Si O Hf Hf O Hf O O O O O O Hf O Hf Hf O Hf O Hf O O O O O Hf Hf Hf O O Hf O Hf O O O O Hf Hf O O O Hf O O O Hf O O Hf O O O Hf O O O O O O Hf O Hf O O O Hf O O Hf O O Hf O O Dy O O O Mg Dy O Dy Mg O Mg O Dy O Mg O O", "tags": "111010011010001111101001000000111001010101100100101101010011110010001110222112122122121111221112111212121121212122121122212221212111212212121221111111111111111111", "positions_angstrom": [[2.404, 5.389, 9.427], [3.907, 9.617, 11.709], [4.493, 0.451, 9.581], [3.048, 6.274, 8.233], [5.816, 5.796, 9.698], [3.704, 4.766, 5.767], [3.866, 1.414, 7.278], [4.328, 0.614, 11.196], [1.218, 8.06, 12.601], [5.513, 8.206, 5.153], [6.872, 5.847, 17.37], [8.765, 9.824, 6.085], [5.03, 0.634, 8.095], [2.208, 0.648, 5.329], [1.682, 7.479, 11.151], [5.506, 7.654, 12.49], [5.64, 7.208, 8.843], [7.492, 5.666, 12.011], [8.611, 1.804, 9.568], [8.962, 6.721, 6.277], [3.318, 3.879, 12.669], [8.94, 5.704, 7.556], [10.147, 10.12, 5.241], [3.501, 4.273, 14.233], [7.987, 1.631, 8.072], [7.657, 6.452, 5.306], [0.04, 3.918, 8.714], [5.44, 9.821, 7.203], [5.764, 9.775, 5.596], [8.961, 4.293, 8.353], [3.284, 7.141, 11.254], [4.555, 8.19, 11.314], [0.207, 0.191, 9.793], [3.611, 1.467, 5.677], [2.461, 5.691, 5.164], [2.531, 7.517, 17.86], [8.666, 0.412, 7.275], [9.251, 0.621, 10.438], [1.766, 6.825, 7.411], [0.661, 9.379, 8.904], [6.324, 6.992, 7.35], [8.16, 4.532, 9.743], [2.236, 2.822, 12.069], [6.371, 1.542, 8.145], [6.106, 6.777, 5.745], [8.166, 9.903, 10.208], [8.414, 3.063, 7.423], [5.112, 5.533, 5.341], [1.69, 8.526, 9.868], [1.471, 6.856, 5.802], [5.576, 8.352, 10.035], [9.882, 8.388, 9.004], [4.819, 0.511, 5.001], [0.608, 6.093, 10.894], [8.879, 8.308, 6.682], [3.026, 1.567, 11.451], [3.632, 4.993, 7.388], [3.628, 3.132, 5.355], [3.436, 2.851, 15.127], [9.932, 2.017, 15.192], [8.789, 8.398, 10.207], [1.589, 8.185, 19.007], [1.202, 9.896, 5.747], [1.726, 8.403, 5.268], [7.286, 5.726, 10.422], [1.096, 9.805, 7.352], [4.09, 7.516, 8.431], [7.354, 10.024, 5.269], [7.837, 7.163, 9.813], [1.282, 3.519, 10.942], [1.017, 4.714, 9.895], [10.402, 6.494, 5.535], [4.154, 9.338, 22.565], [9.41, 9.333, 22.577], [5.3, 0.584, 22.999], [7.726, 2.208, 18.881], [1.549, 3.979, 19.321], [0.374, 2.332, 21.181], [1.2, 2.444, 13.258], [5.626, 5.836, 21.18], [5.296, 4.087, 22.994], [2.986, 8.739, 16.854], [4.15, 5.834, 22.565], [8.156, 2.333, 20.994], [4.832, 2.288, 16.552], [1.492, 0.584, 21.463], [0.069, 8.976, 16.423], [8.774, 8.396, 15.641], [2.315, 5.297, 14.661], [0.198, 9.724, 18.249], [0.377, 9.334, 21.182], [8.152, 5.836, 20.994], [4.457, 4.021, 17.751], [7.709, 2.625, 13.979], [6.81, 2.493, 17.091], [1.486, 7.583, 21.459], [5.027, 9.526, 16.484], [0.78, 2.4, 18.436], [8.664, 9.659, 14.2], [2.86, 0.589, 22.938], [1.298, 1.607, 15.223], [0.054, 7.579, 22.992], [5.467, 5.53, 18.674], [5.296, 7.585, 22.996], [4.96, 4.947, 14.477], [6.636, 0.62, 19.4], [8.114, 0.585, 22.956], [5.902, 6.675, 14.086], [4.151, 2.334, 22.567], [5.211, 9.23, 18.416], [2.899, 5.831, 20.976], [9.465, 5.358, 17.042], [1.488, 4.082, 21.46], [2.905, 9.345, 20.977], [1.48, 0.563, 19.363], [5.632, 9.337, 21.186], [8.444, 6.121, 18.615], [6.774, 7.317, 19.387], [2.857, 4.086, 22.933], [9.408, 2.33, 22.577], [0.371, 5.832, 21.177], [9.401, 2.9, 18.134], [8.111, 7.585, 22.95], [6.742, 4.085, 21.476], [0.053, 4.081, 22.995], [1.686, 6.418, 17.012], [2.904, 2.332, 20.976], [3.754, 6.582, 18.393], [2.857, 7.586, 22.928], [8.988, 0.207, 18.576], [7.306, 9.276, 18.768], [7.812, 6.908, 14.568], [9.406, 5.831, 22.576], [4.973, 7.98, 15.207], [8.11, 4.084, 22.95], [8.16, 9.342, 20.995], [0.531, 5.272, 15.688], [0.058, 0.582, 22.997], [0.971, 0.831, 17.063], [6.746, 0.586, 21.48], [5.523, 0.662, 15.351], [5.63, 2.335, 21.186], [6.741, 7.586, 21.477], [10.416, 7.084, 14.804], [9.068, 7.987, 18.378], [6.98, 0.725, 13.59], [9.836, 4.526, 14.215], [7.162, 9.162, 16.714], [1.269, 10.332, 14.284], [2.603, 4.756, 17.899], [8.422, 3.441, 15.828], [9.33, 8.248, 11.719], [1.724, 8.35, 14.889], [9.653, 2.599, 13.281], [5.639, 1.055, 11.986], [10.258, 9.746, 12.889], [1.316, 3.517, 16.718], [9.415, 6.354, 12.902], [6.93, 4.141, 19.368], [3.487, 10.183, 19.107], [9.409, 0.941, 12.026], [3.975, 0.851, 17.484]]}, "structure_after_r2SCAN": {"cell_angstrom": [10.5, 10.5, 28.0], "elements": "O O O Si O Si O Si O O O Si Si O Si O Si O O Si O O O Si Si O O O Si Si O Si O Si O Si O Si O Si O O Si O Si O O O O Si O O O O O O O O O O Si O Si O Si O O O O O Si O Hf Hf O Hf O O O O O O Hf O Hf Hf O Hf O Hf O O O O O Hf Hf Hf O O Hf O Hf O O O O Hf Hf O O O Hf O O O Hf O O Hf O O O Hf O O O O O O Hf O Hf O O O Hf O O Hf O O Hf O O Dy O O O Mg Dy O Dy Mg O Mg O Dy O Mg O O", "tags": "111010011010001111101001000000111001010101100100101101010011110010001110222112122122121111221112111212121121212122121122212221212111212212121221111111111111111111", "positions_angstrom": [[2.433, 5.361, 9.406], [3.974, 9.492, 11.719], [4.526, 0.29, 9.544], [3.048, 6.274, 8.233], [5.81, 5.75, 9.668], [3.704, 4.766, 5.767], [3.866, 1.414, 7.278], [4.421, 0.464, 11.156], [1.31, 7.92, 12.499], [5.513, 8.206, 5.153], [7.187, 5.388, 17.044], [8.765, 9.824, 6.085], [5.03, 0.634, 8.095], [2.208, 0.648, 5.329], [1.769, 7.354, 11.066], [5.595, 7.536, 12.434], [5.636, 7.173, 8.826], [7.469, 5.594, 12.003], [8.638, 1.73, 9.563], [8.962, 6.721, 6.277], [3.541, 3.673, 12.407], [8.94, 5.704, 7.556], [10.147, 10.12, 5.241], [3.776, 3.978, 13.986], [7.987, 1.631, 8.072], [7.657, 6.452, 5.306], [0.04, 3.918, 8.714], [5.44, 9.821, 7.203], [5.764, 9.775, 5.596], [8.961, 4.293, 8.353], [3.372, 7.029, 11.176], [4.631, 8.085, 11.294], [0.242, 0.083, 9.764], [3.611, 1.467, 5.677], [2.461, 5.691, 5.164], [2.81, 7.159, 17.624], [8.666, 0.412, 7.275], [9.28, 0.507, 10.377], [1.766, 6.825, 7.411], [0.7, 9.284, 8.872], [6.324, 6.992, 7.35], [8.156, 4.471, 9.744], [2.372, 2.675, 11.897], [6.371, 1.542, 8.145], [6.106, 6.777, 5.745], [8.204, 9.792, 10.133], [8.414, 3.063, 7.423], [5.112, 5.533, 5.341], [1.747, 8.416, 9.801], [1.471, 6.856, 5.802], [5.644, 8.302, 10.014], [9.935, 8.276, 8.945], [4.819, 0.511, 5.001], [0.656, 5.979, 10.856], [8.879, 8.308, 6.682], [3.094, 1.382, 11.313], [3.632, 4.993, 7.388], [3.628, 3.132, 5.355], [3.695, 2.531, 14.826], [10.126, 1.829, 15.016], [8.846, 8.293, 10.153], [1.828, 7.743, 18.787], [1.202, 9.896, 5.747], [1.726, 8.403, 5.268], [7.268, 5.661, 10.407], [1.096, 9.805, 7.352], [4.09, 7.516, 8.431], [7.354, 10.024, 5.269], [7.879, 7.062, 9.802], [1.401, 3.39, 10.8], [1.067, 4.637, 9.852], [10.402, 6.494, 5.535], [4.49, 8.957, 22.258], [9.747, 8.952, 22.27], [5.637, 0.204, 22.692], [8.027, 1.827, 18.581], [1.896, 3.642, 19.029], [0.71, 1.952, 20.874], [1.358, 2.309, 13.095], [5.962, 5.456, 20.873], [5.633, 3.706, 22.687], [3.228, 8.456, 16.697], [4.486, 5.453, 22.257], [8.493, 1.952, 20.687], [5.124, 1.925, 16.222], [1.828, 0.204, 21.156], [0.392, 8.692, 16.181], [9.055, 8.118, 15.502], [2.586, 4.982, 14.422], [0.524, 9.397, 18.006], [0.713, 8.953, 20.875], [8.488, 5.455, 20.686], [4.751, 3.664, 17.421], [7.867, 2.451, 13.797], [7.088, 2.119, 16.819], [1.823, 7.202, 21.152], [5.313, 9.175, 16.226], [1.08, 2.072, 18.194], [8.916, 9.422, 14.101], [3.197, 0.208, 22.631], [1.5, 1.408, 15.014], [0.39, 7.198, 22.685], [5.758, 5.139, 18.356], [5.632, 7.204, 22.689], [5.241, 4.627, 14.229], [6.944, 0.245, 19.113], [8.451, 0.204, 22.649], [6.181, 6.35, 13.843], [4.487, 1.953, 22.26], [5.49, 8.868, 18.161], [3.236, 5.45, 20.668], [9.786, 4.993, 16.799], [1.824, 3.702, 21.153], [3.242, 8.964, 20.67], [1.825, 0.188, 19.067], [5.968, 8.957, 20.878], [8.73, 5.731, 18.326], [7.072, 6.916, 19.067], [3.193, 3.705, 22.626], [9.745, 1.949, 22.27], [0.708, 5.451, 20.87], [9.705, 2.583, 17.935], [8.447, 7.204, 22.643], [7.078, 3.704, 21.169], [0.39, 3.701, 22.688], [1.975, 6.094, 16.73], [3.24, 1.951, 20.669], [4.061, 6.23, 18.095], [3.194, 7.206, 22.621], [9.298, -0.169, 18.3], [7.565, 8.897, 18.489], [8.056, 6.671, 14.426], [9.742, 5.45, 22.269], [5.223, 7.558, 15.077], [8.447, 3.703, 22.643], [8.497, 8.961, 20.687], [0.804, 4.974, 15.41], [0.394, 0.201, 22.69], [1.23, 0.537, 16.81], [7.082, 0.205, 21.172], [5.785, 0.307, 15.052], [5.967, 1.954, 20.879], [7.077, 7.205, 21.17], [10.672, 6.8, 14.622], [9.288, 7.611, 17.948], [7.256, 0.515, 13.355], [10.017, 4.327, 13.948], [7.399, 8.881, 16.465], [1.498, 10.132, 14.08], [2.904, 4.41, 17.566], [8.6, 3.264, 15.638], [9.426, 8.139, 11.635], [1.959, 8.144, 14.711], [9.819, 2.447, 13.126], [5.767, 0.901, 11.872], [10.449, 9.587, 12.789], [1.597, 3.195, 16.453], [9.582, 6.195, 12.774], [7.235, 3.778, 19.07], [3.816, 9.851, 18.804], [9.453, 0.777, 11.968], [4.288, 0.533, 17.21]]}, "notes_on_the_results": {"known_limit": "Where our DFT code holds a lanthanide's 4f shell in the core, it uses pslibrary's PAW files with an added f projector. That projector was set by agreement with VASP, so a repeat in VASP isn't wholly independent. "}, "run_times": ["melt and quench of 2 cells with the learned potential PET-MAD, 64 runs (162 atoms): 2,444 to 7,464 s each on 4 vCPUs (AMD EPYC, Intel Xeon).", "r²SCAN relaxation in our DFT code, 128 runs (162 atoms): 111 to 1,557 s each on 16 vCPUs (AMD EPYC, Intel Xeon).", "HSE06 single point in our DFT code, 4 runs (162 atoms): 434 to 1,188 s each on 16 vCPUs (AMD EPYC, Intel Xeon)."]}